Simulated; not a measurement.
{"formula": "Sr2YMn3O8", "space_group": "P4/mmm", "property": "orbital make-up of the electronic states", "method": {"name": "r²SCAN+U (U = 1.7 eV on Mn), with Löwdin's projections of the states", "program": "our DFT code", "known_error": "In our tests on eleven compounds of Cr to Ni, VASP's U, which acts on other orbitals than our DFT code's, gave the d states 1 to 9 points more of the valence edge, in one made the lowest empty state another band's, and moved the d states' centre up by up to 0.4 eV and the anion's p down by up to 0.6 in the five where those were compared, while another choice of orbitals often changes a share by 10 to 60% of itself."}, "notes": ["Our DFT code projects the states on free atoms' orbitals, made orthogonal by Löwdin's method, and our own script averages over energy, so counts and shares are approximate.", "A shell's centre is the mean energy of the middle 80% of its filled states, over all its element's atoms, and its marks are the means around their 10% and 90% points. Its count includes its share of the bonds, so a formally empty shell has one too.", "What a shell has below the lowest energy that is counted, as in the 2s bands of N, O and F, is left out, so its count can be short.", "Energies are from the Fermi level, and states are counted down to −12 eV. A shell may have gaps between its marks, so its centre is a mean and needn't be a level. Weight in a distant band can pull a mark far out, and the centre too.", "The U lowers the filled states of the shell that it acts on and raises the empty ones, so these figures depend on its size.", "Densities of states are of both spins, and are converged to about 5%, except beside narrow peaks and in dips. Those at the Fermi level are averaged over about 0.1 eV, so beside a steep edge they take in its tail.", "The rest of the states lies in shells that aren't named, such as most elements' outer s, or in no orbital, as between the atoms. Most metals' empty p shells aren't projected on, so their neighbours' counts and shares take in part of that weight.", "The empty d shell of Sr is projected on for the shares, and not for the counts.", "The d shells of Sr and Y are wide enough to take in part of the neighbours' states, so their weight in the filled states and at the Fermi level can be too high.", "The remaining notes are on the crystal's structure and ground state.", "r²SCAN+U can choose the wrong magnetic order, or give one to a crystal that really has none."], "caution": "The crystal's structure or ground state is in some doubt; see the notes after the results.", "structure": {"cell": {"a": 3.859, "c": 11.488}, "sites": [["Sr", "2g", 0, 0, 0.3439], ["Y", "1a", 0, 0, 0], ["Mn", "1d", 0.5, 0.5, 0.5], ["Mn", "2h", 0.5, 0.5, 0.158], ["O", "2e", 0, 0.5, 0.5], ["O", "2h", 0.5, 0.5, 0.3298], ["O", "4i", 0, 0.5, 0.1223]], "relaxed_in": "r²SCAN+U (U = 1.7 eV on Mn)", "starting_structure": "a guess, made by putting other elements into a known structure and scaling its cell"}, "values": {"filled_shells": {"Y 4d": {"electrons_per_atom": 1.2, "centre_eV": -4.75, "lower_mark_eV": -6.5, "upper_mark_eV": -2.6}, "Mn 3d": {"electrons_per_atom": 5.0, "centre_eV": -4.31, "lower_mark_eV": -6.4, "upper_mark_eV": -1.5}, "O 2p": {"electrons_per_atom": 5.1, "centre_eV": -3.85, "lower_mark_eV": -6.2, "upper_mark_eV": -1.8}}, "states_at_the_fermi_level_per_eV_per_atom": 0.1, "mean_states_per_eV_per_atom_in_ranges_from_the_fermi_level": {"−1.5 to 0 eV": null, "−0.3 to 0 eV": 0.15, "0 to 0.3 eV": 0.091, "0 to 1.5 eV": 0.089}, "shares_at_the_fermi_level_percent": {"Mn 3d": 55, "O 2p": 34, "Y 4d": 1, "the rest": 10}, "states_at_the_fermi_level_per_eV_per_atom_of_its_element": {"Sr 4d": 0.002, "Y 4d": 0.01, "Mn 3d": 0.26, "O 2p": 0.062}}, "ground_state": {"method": "r²SCAN+U", "program": "our DFT code", "energy_above_hull_meV_per_atom": 16, "magnetic_order": "antiferromagnetic"}, "notes_on_the_results": {"notes": ["No value is given for the mean density of states from −1.5 to 0 eV, since the k-mesh may be too coarse for it.", "Within 1.5 eV of the Fermi level the density of states, per eV and atom and averaged over about 0.1 eV, is highest (0.46) at the lower end of that range. Within 1.5 eV of the Fermi level it is lowest (0.050) at −1.15 eV.", "The remaining notes are on the crystal's structure and ground state.", "The Mn ions lie on a symmetry axis and, by a rough count from the net moment, may have their d level partly filled, and no run started from a Jahn–Teller distortion that alternates from ion to ion. So r²SCAN+U could have missed a gap that needs such a distortion, or an order of the orbitals or charges.", "The electrons with a U may settle in several states, and this is the lowest that a search found in this cell.", "The crystal comes out as a metal with its U, which suits insulators: a U favours moments, and an order of charges or orbitals that would open a gap can be missed.", "r²SCAN+U can leave a compound of trivalent Mn without a gap, and in another magnetic order, where the real one is an insulating antiferromagnet."]}, "run_times": {"this_property": ["Our DFT code, r²SCAN+U single point with density of states, 2 runs (28 atoms, 243 k-points, 867-point k-mesh for the density of states, spin-polarised): 69 to 72 s each on 16 vCPUs (AMD EPYC).", "Of these, the runs added for the analysis of the shells (methods run: r²SCAN+U) used 19 vCPU-minutes.", "Of these, the runs added for the analysis of the Fermi level (methods run: r²SCAN+U) used 18 vCPU-minutes.", "A calculation may also rest on runs that weren't added for it."]}}